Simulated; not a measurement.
{"title": "Dissociative adsorption, on bare RuO₂(110): AlMe₃ monomer dissociates at its bond to Me", "sort": "dissociative adsorption", "process": "Steps of this sort occur in chemical vapour and atomic layer deposition. These molecules and this surface are one of many combinations that were calculated for comparison, and need not be a working process.", "equation": "AlMe₃ → AlMe₂* + Me*", "notation": "A star marks what is bound to the surface. Me is methyl. AlMe₃ arrives as a monomer. Such compounds can form dimers or chains, and the energies leave out what it takes to part those.", "surface": "bare RuO₂(110)", "molecules": ["AlMe₃, trimethylaluminium (TMA)"], "series": [{"series": "on several surfaces: AlMe₃ monomer dissociates at its bond to Me", "what_changes": "the surface", "here": "bare RuO₂(110)"}, {"series": "on bare RuO₂(110): MMe₃ dissociates at its bond to Me", "what_changes": "the central atom M", "here": "Al (monomer)"}], "method": {"slab": "The slab was cut from the bulk crystal, with 3 trilayers. The lowest is held at the bulk's places. The cell has r²SCAN+rVV10's own lattice constants. For this record DFT relaxed all but the 36 held atoms of the slab's 108 (Ru₃₆O₇₂), in a periodic cell of 11.25 by 11.25 Å at 112° (1.18 nm²) that is 27.5 Å high.", "dft": "Plane-wave PAW DFT in our DFT code, with a cutoff of 540 eV (around which the plane waves fade out), a 3×3 mesh of k-points centred on Γ, Gaussian smearing of 0.2 eV and a dipole correction. Each gas is one molecule in a box, at the same cutoff. Structures were converged on r²SCAN+rVV10's own forces, to 0.03 eV/Å unless a doubt says otherwise, by our optimiser, in which a learned potential only chooses the next point. Each energy is then a single point with a search for lower electronic states, magnetic ones included. That search keeps the metal's magnetic order.", "search": "Paths were searched with the potential PET-MAD (PET-MAD-S 1.6, learned from r²SCAN without spin), with D3(BJ) added. From 8 choices of reacting atoms it relaxed 160 poses with the bonds half made, tried to climb from 32 of them to saddles, and drove the bonds from 20 other starts, and found 15 paths, repeats included. The choices were of these sorts: with the molecule's Al brought to an O atom bonded to two Ru, and its C to a Ru atom bonded to five O; with the molecule's Al brought to an O atom bonded to three Ru, and its C to a Ru atom bonded to five O; over one Ru atom; with the molecule's Al brought to a Ru atom bonded to five O, and its C to a Ru atom bonded to five O. A second learned potential made 154 further searches for saddles and relaxed 200 poses of the adsorbed gas. One of the lowest paths was then tried in DFT. A lower path, or another reaction altogether, may exist. Any barrier between the gas and the path's start wasn't searched for in DFT."}, "known_errors": ["This sort of step missed our check against measurements. Against 10 barriers from the gas to the dissociation of H₂, CH₄ and NH₃ on elemental metals, derived from experiments, r²SCAN+rVV10 was off by 0.34 eV on average (55% of their mean size), and too low in 9. Of 24 differences over 0.3 eV between those cases, r²SCAN+rVV10 had the right sign in 24, and was off by 0.26 eV (35%) on average. Most of the references are for a rigid face, where ours relaxes. That of H₂ on Ru is on the way in from the gas, where ours is a later saddle. No precursor was checked.", "In 97 random steps of this kind, searched with one potential, a second search with twice the tries found a path more than 0.1 eV lower, or one with no barrier, in 16, where barriers averaged 0.9 eV. Three slower ones hadn't ended, and neither search can find a mechanism that wasn't among its routes.", "On our structures, mostly of non-metals, VASP's single points repeated 133 of r²SCAN+rVV10's barriers to 0.008 eV on average (1% of their mean size), and 159 reaction energies to 0.012 eV (1%). A finer k-mesh moved such values by under 0.01 eV on average (under 1%), and by 0.17 eV at most.", "Energies are electronic ones, extrapolated to no smearing, with no zero-point, thermal or entropy terms and no spin–orbit coupling. They hold for this slab and coverage, and the slab's size wasn't varied for this case."], "doubts": ["Some of these results are doubtful; see the notes after them."], "reacting_bonds": {"site_and_mechanism": "with the molecule's Al brought to an O atom bonded to two Ru, and its C to a Ru atom bonded to five O", "bonds_to_break": ["Al109–C114"], "pairs_that_the_search_drew_together": ["Al109–O106", "C114–Ru82"]}, "outcome": "No barrier was found along this path. DFT followed it downhill to the reacted state. It starts 0.45 eV below the reactants apart, with the gas's nearest atom 2.9 Å from one of the surface's.", "values": [{"quantity": "barrier from the path's start to its end", "definition": "No saddle was found, in r²SCAN+rVV10. The other methods didn't test that.", "eV": {"r²SCAN+rVV10": 0.0}}, {"quantity": "reaction energy", "definition": "The energy of the path's end less that of the reactants apart. It's negative where the step releases energy. The product is the minimum in which this path ends, and may not be the lowest.", "eV": {"r²SCAN+rVV10": -2.77, "rev-vdW-DF2": -2.49, "RPBE": -1.29}}, {"quantity": "reaction energy to the lowest product found", "definition": "The same equation's energy, to the lowest product of a separate search over sites and conformers, which a learned potential proposed and DFT relaxed. No path to that product was calculated. This case's series take this value. Its route or site, before it relaxed: with the C moved from a cation to an O atom, which reduces the oxide. In it Ru81 is bonded to O69, O96, O93, O98 and O100; O105 is bonded to C110, Ru90 and Ru87; Al109 is bonded to O107, O100, C118 and C114; C110 is bonded to H113, H111, H112 and O105.", "eV": {"r²SCAN+rVV10": -4.22, "rev-vdW-DF2": -3.81, "RPBE": -2.15}}], "notes": ["In rev-vdW-DF2 the atoms' moments differ much from r²SCAN+rVV10's in the surface before the step and the path's end.", "In RPBE the atoms' moments differ much from r²SCAN+rVV10's in the surface before the step and the path's end."], "states": {"about": "All of these are r²SCAN+rVV10's, unless a key names another method. An atom's number is its place in the cell, and a bonded neighbour is any atom within about 1.3 times the sum of the covalent radii, which at a saddle can be a mere contact. Energies count from the surface before the step, with any arriving gas far away. Stiff vibrations are the harmonic ones above 1300 cm⁻¹, of the atoms around the reacting bonds alone. Atoms' moments are Hirshfeld's. Where a molecule has no bound empty level, its LUMO is a state of its box. A d band's centre is taken from 10 eV below the Fermi level to 5 eV above. The dipole is the whole cell's, and is positive where its positive end is on top.", "in_order": [{"state": "the surface before the step", "is": "a minimum", "bonded_neighbours_Å": {"Ru82": "O70 1.85, O92 1.97, O94 1.97, O99 1.97, O102 1.97", "O106": "Ru88 1.91, Ru86 1.91"}, "bader_charges_e": {"Ru82": 1.73, "O106": -0.82}, "moments_muB": {"cell": 10.12, "Ru82": -0.88, "O106": 0.41}, "work_function_eV": 5.67, "d_band_centres_from_the_fermi_level_eV": {"Ru82": -1.42}, "cell's_moment_by_method_muB": {"r²SCAN+rVV10": 10.1, "rev-vdW-DF2": 6.4, "RPBE": 7.6}, "dipole_e_Å": 0.07}, {"state": "the arriving gas", "is": "a molecule of AlC₃H₉", "lengths_Å": {"Al109–C114": 1.95}, "stiff_vibrations_per_cm": [1442, 1446, 3004, 3067, 3096], "bonded_neighbours_Å": {"Al109": "C110 1.95, C114 1.95, C118 1.95", "C114": "H115 1.09, H116 1.09, H117 1.10, Al109 1.95"}, "bader_charges_e": {"Al109": 2.35, "C114": -0.75}, "homo_lumo_gap_eV": {"r²SCAN+rVV10": 5.74}}, {"state": "the path's start", "is": "no minimum, but the point from which DFT's free relaxation began, as the potential's search placed it", "energy_eV": -0.45, "lengths_Å": {"Al109–C114": 1.96, "Al109–O106": 3.37, "C114–Ru82": 3.93}}, {"state": "the path's end", "is": "a minimum", "energy_eV": -2.77, "lengths_Å": {"Al109–C114": 2.78, "Al109–O106": 1.76, "C114–Ru82": 2.09}, "stiff_vibrations_per_cm": [1458, 1470, 2961, 3057, 3089], "bonded_neighbours_Å": {"Ru82": "O102 1.97, O99 1.97, O92 1.98, O94 1.98, O70 2.04, C114 2.09", "O106": "Al109 1.76, Ru86 2.05, Ru88 2.05", "Al109": "O106 1.76, C118 1.94, C110 1.94", "C114": "H117 1.09, H116 1.10, H115 1.10, Ru82 2.09"}, "bader_charges_e": {"Ru82": 1.74, "O106": -1.3, "Al109": 2.41, "C114": -0.28, "sum over the atoms from the gas": 0.62}, "moments_muB": {"cell": 9.23, "Ru82": -1.23, "O106": 0.08, "Al109": 0.01, "C114": 0.0}, "work_function_eV": 5.38, "dipole_e_Å": 0.27}]}, "structures": {"about": "Positions in Å of the reacting groups and the atoms that hold them, with the vacuum along +z. The slab is periodic in its plane, so two bonded atoms may be printed a cell apart. The minima and saddles are r²SCAN+rVV10's.", "the path's start": "O70 1.77 2.60 11.58; Ru82 1.76 2.59 13.44; Ru86 2.25 6.07 13.68; Ru88 4.81 4.33 13.68; O92 1.15 4.46 13.63; O94 3.72 2.72 13.62; O99 2.37 0.72 13.61; O102 -0.20 2.47 13.62; O106 3.51 5.18 14.82; Al109 2.63 3.93 17.82; C110 4.36 4.32 18.63; H111 4.23 4.54 19.70; H112 4.83 5.21 18.20; H113 5.07 3.49 18.55; C114 2.22 2.08 17.31; H115 2.33 1.48 18.23; H116 2.92 1.63 16.60; H117 1.20 1.90 16.96; C118 1.16 5.22 17.93; H119 0.53 4.96 18.80; H120 1.48 6.25 18.08; H121 0.50 5.20 17.06", "the path's end": "O70 1.77 2.61 11.58; Ru82 1.78 2.62 13.62; Ru86 2.24 6.11 13.61; Ru88 4.85 4.34 13.61; O92 1.17 4.51 13.61; O94 3.75 2.75 13.61; O99 2.39 0.74 13.65; O102 -0.19 2.49 13.65; O106 3.53 5.21 14.91; Al109 3.25 4.81 16.60; C110 4.66 3.84 17.52; H111 4.28 3.35 18.41; H112 5.45 4.53 17.85; H113 5.16 3.09 16.90; C114 1.78 2.62 15.71; H115 1.31 3.54 16.09; H116 2.80 2.48 16.09; H117 1.18 1.78 16.06; C118 1.86 5.80 17.52; H119 1.62 5.32 18.47; H120 2.20 6.81 17.74; H121 0.94 5.91 16.94"}, "notes_on_the_results": {"doubts": ["This slab's lowest state is magnetic in r²SCAN+rVV10, and more weakly so in RPBE, which wasn't checked against a measurement.", "The program warned of the lowest product in RPBE (changed order)."]}, "run_times": ["search for the step's paths with the learned potential PET-MAD and D3(BJ) (121 atoms): 3,324 s on 16 vCPUs (Intel Xeon).", "first guesses at the step's saddles with the learned potential PET-MAD and D3(BJ) (121 atoms): 313 s on 16 vCPUs (Intel Xeon).", "searches for saddles and their ends with a learned potential, and not DFT, 3 runs (121 atoms): 20 to 47 s each on one shared H100.", "turning groups about their bonds, with no energies: 2 s on 4 vCPUs (Intel Xeon).", "relaxations with a learned potential, and not DFT, 2 runs (121 atoms): 56 to 61 s each on one shared H100.", "checks of the proposed structures with the learned potential PET-MAD and D3(BJ), 2 runs (121 atoms): 23 to 276 s each on 8 vCPUs (AMD EPYC, Intel Xeon).", "r²SCAN+rVV10 relaxation in our DFT code, with the learned potential PET-MAD choosing the steps, 7 runs (108 to 121 atoms): 560 to 2,036 s each on 32 vCPUs (AMD EPYC, Intel Xeon).", "r²SCAN+rVV10 single point in our DFT code, with a search for lower electronic states, 9 runs (108 to 121 atoms): 345 to 1,134 s each on 32 vCPUs (AMD EPYC, Intel Xeon).", "r²SCAN+rVV10 relaxation of a molecule in our DFT code, with the learned potential PET-MAD choosing the steps (13 atoms): 27 s on 8 vCPUs (AMD EPYC).", "r²SCAN+rVV10 single point of a molecule in our DFT code, with a search for lower electronic states (13 atoms): 34 s on 8 vCPUs (AMD EPYC).", "r²SCAN+rVV10 search for saddles and their ends in our DFT code, with the learned potential PET-MAD choosing the steps (121 atoms): 2,224 s on 32 vCPUs (Intel Xeon).", "search for the lowest product with the learned potential PET-MAD and D3(BJ) (121 atoms): 479 s on 16 vCPUs (Intel Xeon).", "relaxations with the learned potential PET-MAD and D3(BJ) (121 atoms): 126 s on 16 vCPUs (AMD EPYC).", "rev-vdW-DF2 single point in our DFT code, with a search for lower electronic states, 3 runs (108 to 121 atoms): 288 to 694 s each on 32 vCPUs (AMD EPYC, AMD EPYC 9755).", "RPBE single point in our DFT code, with a search for lower electronic states, 3 runs (108 to 121 atoms): 705 to 928 s each on 32 vCPUs (AMD EPYC, AMD EPYC 9755, Intel Xeon).", "rev-vdW-DF2 single point of a molecule in our DFT code, with a search for lower electronic states (13 atoms): 18 s on 8 vCPUs (AMD EPYC).", "RPBE single point of a molecule in our DFT code, with a search for lower electronic states (13 atoms): 9 s on 8 vCPUs (AMD EPYC).", "r²SCAN+rVV10 force constants by finite differences in our DFT code, 2 runs (108 to 121 atoms): 4,058 to 4,107 s each on 32 vCPUs (AMD EPYC, Intel Xeon).", "r²SCAN+rVV10 force constants by finite differences in our DFT code (13 atoms): 126 s on 8 vCPUs (AMD EPYC)."]}